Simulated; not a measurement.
{"formula": "Sc3Ni2IrSn3", "space_group": "P-62m", "property": "orbital make-up of the electronic states", "method": {"name": "r²SCAN, with Löwdin's projections of the states", "program": "our DFT code", "known_error": "In our tests on 61 crystals, our DFT code and VASP agreed within 0.05 eV on a centre and 1 point on a share nine times in ten, but another choice of orbitals often changes a share by 10 to 60% of itself, and typically moves a centre by 0.1 eV, or by 0.3 for an early metal's d and 0.7 for a metal's p."}, "notes": ["Our DFT code projects the states on free atoms' orbitals, made orthogonal by Löwdin's method, and our own script averages over energy, so counts and shares are approximate.", "A shell's centre is the mean energy of the middle 80% of its filled states, over all its element's atoms, and its marks are the means around their 10% and 90% points. Its count includes its share of the bonds, so a formally empty shell has one too.", "Energies are from the Fermi level, and states are counted down to −12 eV, or −17 for Sc 3d, Sn 5s and Sn 5p. A shell may have gaps between its marks, so its centre is a mean and needn't be a level. Weight in a distant band can pull a mark far out, and the centre too.", "Densities of states are of both spins, and are converged to about 5%, except beside narrow peaks and in dips. Those at the Fermi level are averaged over about 0.1 eV, so beside a steep edge they take in its tail.", "The rest of the states lies in shells that aren't named, such as most elements' outer s, or in no orbital, as between the atoms. Most metals' empty p shells aren't projected on, so their neighbours' counts and shares take in part of that weight.", "The d shell of Sc is wide enough to take in part of the neighbours' states, so its weight in the filled states and at the Fermi level can be too high.", "These states are calculated without spin–orbit coupling, which would split Ir 5d and Sn 5p."], "values": {"filled_shells": {"Sc 3d": {"electrons_per_atom": 1.9, "centre_eV": -2.03, "lower_mark_eV": -5.5, "upper_mark_eV": -0.3}, "Ni 3d": {"electrons_per_atom": 8.9, "centre_eV": -1.81, "lower_mark_eV": -2.6, "upper_mark_eV": -1.0}, "Ir 5d": {"electrons_per_atom": 8.2, "centre_eV": -2.92, "lower_mark_eV": -5.0, "upper_mark_eV": -1.1}, "Sn 5s": {"electrons_per_atom": 1.4, "centre_eV": -8.1, "lower_mark_eV": -9.8, "upper_mark_eV": -4.0}, "Sn 5p": {"electrons_per_atom": 3.1, "centre_eV": -3.21, "lower_mark_eV": -5.8, "upper_mark_eV": -0.7}}, "states_at_the_fermi_level_per_eV_per_atom": 0.41, "mean_states_per_eV_per_atom_in_ranges_from_the_fermi_level": {"−1.5 to 0 eV": 0.76, "−0.3 to 0 eV": 0.51, "0 to 0.3 eV": 0.31, "0 to 1.5 eV": 0.54}, "shares_at_the_fermi_level_percent": {"Sc 3d": 43, "Sn 5p": 19, "Ni 3d": 17, "Ir 5d": 6, "Sn 5s": 1, "the rest": 15}, "states_at_the_fermi_level_per_eV_per_atom_of_its_element": {"Sc 3d": 0.54, "Ni 3d": 0.31, "Ir 5d": 0.21, "Sn 5s": 0.008, "Sn 5p": 0.24}}, "structure": {"cell": {"a": 7.267, "c": 3.59}, "sites": [["Sc", "3f", 0.3925, 0, 0], ["Ni", "2d", "1/3", "2/3", 0.5], ["Ir", "1a", 0, 0, 0], ["Sn", "3g", 0.7192, 0, 0.5]], "relaxed_in": "r²SCAN", "starting_structure": "a calculated one from the Open Quantum Materials Database"}, "ground_state": {"method": "r²SCAN", "program": "our DFT code", "energy_above_hull_meV_per_atom": 41, "magnetic_order": "none"}, "notes_on_the_results": {"notes": ["Within 1.5 eV of the Fermi level the density of states, per eV and atom and averaged over about 0.1 eV, is highest (1.25) at the upper end of that range. Within 1.5 eV of the Fermi level it is lowest (0.27) at +0.30 eV."]}, "run_times": {"this_property": ["Our DFT code, r²SCAN single point with density of states (9 atoms, 360 k-points, 2,178-point k-mesh for the density of states): 27 s on 16 vCPUs (AMD EPYC)."]}}